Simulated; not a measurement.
{"formula": "Ca3SiO", "space_group": "Imma", "property": "core-level shift in X-ray photoemission", "of": {"line": "O 1s", "reference": "IrO₂, in space group 136"}, "method": {"name": "r²SCAN without spin–orbit coupling, with a core electron taken out of one atom in a supercell of 40 atoms, and the valence electrons relaxed (ΔSCF). Our own script subtracts the reference crystal's result", "program": "VASP 6.6.1, with our DFT code and pydefect 0.10.1 for a charged supercell's images", "known_error": "In our tests on 16 lines of oxides with a gap, 11 shifts were 0.4 to 1.5 eV above the measured ones, by 1.1 on average, and the others, which were Ti's and those of the narrow-gap Bi₂O₂Se, were up to 0.8 below them."}, "notes": ["The hole leaves the supercell charged. The screening part includes a correction of +0.15 eV for its periodic images, with the electrons' permittivity of 14.2 to 14.3 that our DFT code gives in r²SCAN.", "Counted from the valence band's top, as the known error's measurements of such crystals are too, a shift tells as much of that top as of the atom's charge. Counted from the Fermi level, as most spectra are, the line would lie higher by up to that top's real distance from the conduction band. The top is r²SCAN's, whose error differs between kinds of state, so a small shift between two crystals with unlike tops may be the functional's.", "A positive shift is a higher binding energy than the reference's. The initial-state part is from the level's depth in the ground state, and the screening part is positive where the hole is screened less well than in the reference. Satellites, vibrations and surfaces are left out.", "The level's depth is from the crystal's own cell, and the screening part from two runs of the supercell with the same settings, with the hole and without. There the hole's atom is a species of its own, and the others may have softer PAW files.", "The reference was calculated at its measured structure.", "The remaining notes are on the crystal's structure and ground state.", "A measured crystal that otherwise matches it is reported with a distortion to a lower symmetry, which the calculated one lacks."], "caution": "The crystal's structure or ground state is in some doubt; see the notes after the results.", "structure": {"cell": {"a": 6.636, "b": 9.387, "c": 6.659}, "sites": [["Ca", "4e", 0, 0.25, 0.0361], ["Ca", "8g", 0.25, 0.5184, 0.25], ["Si", "4e", 0, 0.25, 0.501], ["O", "4a", 0, 0, 0]], "relaxed_in": "r²SCAN", "starting_structure": "a calculated one from the Materials Project"}, "values": {"binding_energy_from_the_valence_band_top_eV": 530.52, "binding_energy_shift_eV": 0.52, "initial_state_part_eV": -0.55, "screening_part_eV": 1.07, "counted_from": "the valence band's top", "reference_counted_from": "the Fermi level"}, "ground_state": {"method": "r²SCAN", "program": "our DFT code", "energy_above_hull_meV_per_atom": 0, "magnetic_order": "none"}, "notes_on_the_results": {"notes": ["The remaining notes are on the crystal's structure and ground state.", "In r²SCAN, a gap as narrow as this crystal's is often half the real one, or less."]}, "run_times": {"this_property": ["Our DFT code, r²SCAN DFPT permittivity and Born charges with their ground state (10 atoms, 180 k-points, 1,215-point k-mesh for the density and further k-points of its own for the field's response): 2.0 min on 16 vCPUs (AMD EPYC).", "pydefect, image-charge correction: 1 s on 4 vCPUs (AMD EPYC).", "Its runs, timed or not, include those on its reference."]}}